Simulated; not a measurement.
{"formula": "K6CdTe4", "space_group": "P6_3mc", "property": "infrared spectrum", "method": {"name": "r²SCAN+rVV10, from the harmonic vibrations at Γ and the Born charges, with the response to a field in r²SCAN", "program": "dft", "known_error": "In our tests of r²SCAN on 200 measured infrared and Raman lines of 41 crystals, half of the frequencies were within 1.6% and nine in ten within 7%, soft ones worst, but no intensity was compared with a measurement."}, "notes": ["By symmetry, the optical modes are 11E2, seen in Raman spectra alone; 7A1 + 10E1, seen in both Raman and infrared spectra; and 3A2 + 8B1 + 3B2, seen in neither.", "Only a few kinds of bond are examined in naming a mode's motion, so it may also stretch others.", "The lines are at their harmonic, transverse frequencies. Stability away from Γ wasn't calculated. Intensities are areas, averaged over directions and for a mole of the formula as it's written. A relative one has the largest as 100, and is null where symmetry forbids the line. Brackets give the direction of the field that is absorbed. Only the main shares of the kinetic energy are given.", "The values leave out spin–orbit coupling.", "The remaining notes are on the crystal's structure and ground state.", "The gap in r²SCAN+rVV10 is typically 20 to 30% too narrow, by our tests.", "With spin–orbit coupling a gap in r²SCAN+rVV10 is usually too narrow, so it needn't be nearer the real one than the gap without."], "caution": "The crystal's structure or ground state is in some doubt; see the notes after the results.", "structure": {"cell": {"a": 11.068, "c": 8.156}, "sites": [["K", "6c", 0.1499, 0.8501, 0], ["K", "6c", 0.4788, 0.5212, 0.3098], ["Cd", "2b", "1/3", "2/3", 0.6856], ["Te", "2b", "1/3", "2/3", 0.0381], ["Te", "6c", 0.1906, 0.8094, 0.5815]], "relaxed_in": "r²SCAN+rVV10", "starting_structure": "a calculated one from the Materials Project"}, "values": {"infrared_active_lines": 17, "strongest_line_cm-1": 111, "its_intensity_km_per_mol": 317, "total_intensity_km_per_mol": 962, "highest_polar_longitudinal_frequency_cm-1": 166, "lines": [{"frequency_cm-1": 38, "symmetry": "E2", "relative_intensity": null, "raman_active": true, "kinetic_energy": "Te 65%, K 28%"}, {"frequency_cm-1": 43, "symmetry": "B1", "relative_intensity": null, "raman_active": false, "kinetic_energy": "Te 54%, Cd 37%", "motion": "shifts CdTe₄ groups"}, {"frequency_cm-1": 46, "symmetry": "E2", "relative_intensity": null, "raman_active": true, "kinetic_energy": "Te 64%, Cd 23%"}, {"frequency_cm-1": 49, "symmetry": "E1 (⊥ c)", "relative_intensity": 0, "raman_active": true, "kinetic_energy": "Te 71%, K 29%", "motion": "turns CdTe₄ groups"}, {"frequency_cm-1": 50, "symmetry": "A2", "relative_intensity": null, "raman_active": false, "kinetic_energy": "Te 86%", "motion": "turns CdTe₄ groups"}, {"frequency_cm-1": 55, "symmetry": "E2", "relative_intensity": null, "raman_active": true, "kinetic_energy": "Te 71%, K 23%"}, {"frequency_cm-1": 57, "symmetry": "E1 (⊥ c)", "relative_intensity": 0, "raman_active": true, "kinetic_energy": "Te 52%, K 28%, Cd 20%", "motion": "bends CdTe₄ groups"}, {"frequency_cm-1": 57, "symmetry": "B2", "relative_intensity": null, "raman_active": false, "kinetic_energy": "Te 89%", "motion": "turns CdTe₄ groups"}, {"frequency_cm-1": 64, "symmetry": "A1 (∥ c)", "relative_intensity": 1, "raman_active": true, "kinetic_energy": "Cd 40%, Te 38%, K 22%", "motion": "bends CdTe₄ groups"}, {"frequency_cm-1": 66, "symmetry": "B1", "relative_intensity": null, "raman_active": false, "kinetic_energy": "Te 68%, K 24%", "motion": "bends CdTe₄ groups"}, {"frequency_cm-1": 71, "symmetry": "E2", "relative_intensity": null, "raman_active": true, "kinetic_energy": "K 64%, Te 32%"}, {"frequency_cm-1": 74, "symmetry": "E1 (⊥ c)", "relative_intensity": 0, "raman_active": true, "kinetic_energy": "Te 84%", "motion": "bends CdTe₄ groups"}, {"frequency_cm-1": 78, "symmetry": "A1 (∥ c)", "relative_intensity": 18, "raman_active": true, "kinetic_energy": "K 71%, Te 29%"}, {"frequency_cm-1": 78, "symmetry": "E2", "relative_intensity": null, "raman_active": true, "kinetic_energy": "K 73%, Te 26%"}, {"frequency_cm-1": 82, "symmetry": "E1 (⊥ c)", "relative_intensity": 0, "raman_active": true, "kinetic_energy": "K 69%, Te 31%"}, {"frequency_cm-1": 83, "symmetry": "B1", "relative_intensity": null, "raman_active": false, "kinetic_energy": "K 92%"}, {"frequency_cm-1": 93, "symmetry": "E2", "relative_intensity": null, "raman_active": true, "kinetic_energy": "K 93%"}, {"frequency_cm-1": 93, "symmetry": "B2", "relative_intensity": null, "raman_active": false, "kinetic_energy": "K 99%"}, {"frequency_cm-1": 93, "symmetry": "E1 (⊥ c)", "relative_intensity": 32, "raman_active": true, "kinetic_energy": "K 84%, Te 16%"}, {"frequency_cm-1": 94, "symmetry": "A1 (∥ c)", "relative_intensity": 2, "raman_active": true, "kinetic_energy": "K 89%"}, {"frequency_cm-1": 97, "symmetry": "A2", "relative_intensity": null, "raman_active": false, "kinetic_energy": "K 99%"}, {"frequency_cm-1": 99, "symmetry": "E2", "relative_intensity": null, "raman_active": true, "kinetic_energy": "K 51%, Te 49%"}, {"frequency_cm-1": 101, "symmetry": "A1 (∥ c)", "relative_intensity": 12, "raman_active": true, "kinetic_energy": "K 89%"}, {"frequency_cm-1": 103, "symmetry": "E1 (⊥ c)", "relative_intensity": 3, "raman_active": true, "kinetic_energy": "K 72%, Cd 20%"}, {"frequency_cm-1": 104, "symmetry": "B1", "relative_intensity": null, "raman_active": false, "kinetic_energy": "K 58%, Te 37%"}, {"frequency_cm-1": 106, "symmetry": "E2", "relative_intensity": null, "raman_active": true, "kinetic_energy": "K 73%, Te 27%"}, {"frequency_cm-1": 110, "symmetry": "A1 (∥ c)", "relative_intensity": 54, "raman_active": true, "kinetic_energy": "K 66%, Te 31%"}, {"frequency_cm-1": 110, "symmetry": "B1", "relative_intensity": null, "raman_active": false, "kinetic_energy": "Te 51%, K 49%"}, {"frequency_cm-1": 111, "symmetry": "E1 (⊥ c)", "relative_intensity": 100, "raman_active": true, "kinetic_energy": "K 68%, Te 32%"}, {"frequency_cm-1": 119, "symmetry": "E1 (⊥ c)", "relative_intensity": 0, "raman_active": true, "kinetic_energy": "K 97%"}, {"frequency_cm-1": 119, "symmetry": "E2", "relative_intensity": null, "raman_active": true, "kinetic_energy": "K 86%"}, {"frequency_cm-1": 122, "symmetry": "A1 (∥ c)", "relative_intensity": 5, "raman_active": true, "kinetic_energy": "Te 83%, K 15%", "motion": "stretches Cd–Te"}, {"frequency_cm-1": 124, "symmetry": "B1", "relative_intensity": null, "raman_active": false, "kinetic_energy": "Te 48%, Cd 27%, K 26%", "motion": "stretches Cd–Te antisymmetrically"}, {"frequency_cm-1": 128, "symmetry": "E2", "relative_intensity": null, "raman_active": true, "kinetic_energy": "Cd 56%, Te 27%, K 16%", "motion": "stretches Cd–Te antisymmetrically"}, {"frequency_cm-1": 130, "symmetry": "B1", "relative_intensity": null, "raman_active": false, "kinetic_energy": "K 77%, Te 17%"}, {"frequency_cm-1": 131, "symmetry": "A1 (∥ c)", "relative_intensity": 10, "raman_active": true, "kinetic_energy": "Te 42%, Cd 37%, K 20%", "motion": "stretches Cd–Te antisymmetrically"}, {"frequency_cm-1": 142, "symmetry": "B1", "relative_intensity": null, "raman_active": false, "kinetic_energy": "K 66%, Te 23%"}, {"frequency_cm-1": 144, "symmetry": "A2", "relative_intensity": null, "raman_active": false, "kinetic_energy": "K 87%"}, {"frequency_cm-1": 144, "symmetry": "E1 (⊥ c)", "relative_intensity": 38, "raman_active": true, "kinetic_energy": "Te 39%, Cd 37%, K 24%", "motion": "stretches Cd–Te antisymmetrically"}, {"frequency_cm-1": 148, "symmetry": "E2", "relative_intensity": null, "raman_active": true, "kinetic_energy": "K 80%, Te 18%"}, {"frequency_cm-1": 151, "symmetry": "B2", "relative_intensity": null, "raman_active": false, "kinetic_energy": "K 90%"}, {"frequency_cm-1": 153, "symmetry": "E1 (⊥ c)", "relative_intensity": 27, "raman_active": true, "kinetic_energy": "K 94%"}]}, "ground_state": {"method": "r²SCAN+rVV10", "program": "dft", "energy_above_hull_meV_per_atom": 0, "magnetic_order": "none"}, "notes_on_the_results": {"notes": ["The Born charges, as means over directions and each element's atoms, are 1.04 for K, 1.72 for Cd and −1.99 for Te. A line's dipole needn't follow from the mean Born charges, since their principal values run from 0.70 to 1.37 for K and from −2.48 to −1.69 for Te.", "The remaining notes are on the crystal's structure and ground state.", "The ground state's band edges weren't searched for again with spin–orbit coupling, so its gap with that may be too wide."]}, "run_times": {"this_property": ["r²SCAN+rVV10 finite-difference Γ-point phonons with their ground state (22 atoms, 36 k-points): 4.4 min on 16 vCPUs (AMD EPYC).", "r²SCAN DFPT permittivity and Born charges with their ground state (22 atoms, 36 k-points, further k-points of its own for the field's response): 6 s on one H100 GPU.", "Together these used 70 vCPU-minutes and 6 s of an H100."]}}